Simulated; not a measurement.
{"subject": "Diffusion of one Pd adatom on Ir(100)", "series": ["Adatoms on Ir(100), in which the adatom changes", "Pd adatoms on metals' fcc (100) faces, in which the substrate's metal changes"], "substrate": "The cell has Ir₈₀ and one adatom, in 10.84 × 10.84 Å at 90°, and is 23.2 Å high. It was cut from the fcc crystal (a = 3.834 Å in r²SCAN+rVV10), with close-packed rows along x, and its lowest 32 atoms are held. The clean slab was relaxed in each semilocal method, also from one random shake, which found nothing lower by over 0.02 eV. No other reconstruction was tried, whatever the real face does.", "method": {"r²SCAN+rVV10": "Plane-wave PAW in the DFT code, with a cutoff of 570 eV (the middle of a smooth one), 3 × 3 k-points centred on Γ, Gaussian smearing of 0.15 eV extrapolated to zero, and a dipole correction. Spin is collinear, with a free moment. Each site and saddle is converged to 0.03 eV/Å on DFT's own forces, and each saddle's DFT curvature along its path is negative or nearly zero, unless a doubt says otherwise. Forces had an SCF tolerance of 1e-6 eV an atom, which is looser than the default. Each energy had the default, and the program's search for lower electronic states.", "PBEsol": "Converged in the same way at its own lattice constant (-0.1%), with a cutoff of 420 eV. Its points began at r²SCAN+rVV10's, and it had no search of its own for other sites or paths.", "RPBE": "Converged in the same way at its own lattice constant (+1.4%), with a cutoff of 420 eV. Its points began at r²SCAN+rVV10's, and it had no search of its own for other sites or paths.", "search": "The learned potential PET-MAD-S v1.6.0 and then PET-OMAD-S v1.0.0, corrected to this case's 21 r²SCAN+rVV10 points, proposed the structures. From 5 unlike places it found 1 site and traced 1 path between sites, and 2 exchanges with one surface atom, of which DFT followed the lowest if it came within about 0.6 eV of the hops. Every energy here is DFT's, but which sites a saddle joins, and the stability of each point in other directions, rest on that corrected potential.", "left_out": "The energies have no zero-point or thermal part, and no spin–orbit coupling. The cell is neutral, and the surface has no defects but those named."}, "known_errors": ["Against 87 measured barriers on flat faces, mostly of metals, r²SCAN+rVV10's median error is 26% (0.08 eV), more often too high than too low, which misses our mark of 20%. Between cases that share an adatom or a substrate and differ by over 0.1 eV, it has the right order in 169 of 186 pairs, with a mean error of 47% of the mean difference. The measurements have errors too, and those of different laboratories sometimes differ severalfold. On the 67 that all three have, the median errors are 25% in r²SCAN+rVV10, 26% in PBEsol and 19% in RPBE.", "Against 26 measured adsorption energies of metal atoms, nearly all on metals, r²SCAN+rVV10's median error is 26% (0.53 eV; always guessing the measured median gives 15%), and it binds too strongly in 21. That misses our mark of 10%.", "A harder search from other starts, begun on another potential, was made for 24 random cases of this sort. It changed none of 31 barriers by over 0.03 eV, and 2 more had a value in only one of the searches. Rearranged structures are only met by chance, and it met one over 0.1 eV below the usual search's lowest in 1 of those cases. In one its lowest site was 1.6 eV (20%) higher.", "In 15 random cases on flat metals, two more layers with a finer k-mesh and more vacuum changed barriers by a mean of 0.01 eV (2% of their mean size) and at most 0.03 eV, and adsorption energies by a mean of 0.04 eV (1% or less of their mean size) and at most 0.14 eV. In 1 case the larger cell gave no barrier. In one more the two cells' lowest sites were unlike structures, 2.8 eV apart.", "In 11 random cases on flat metals, a wider cell changed barriers by a mean of 0.01 eV (3% of their mean size) and at most 0.07 eV, and adsorption energies by a mean of 0.04 eV (1% of their mean size) and at most 0.11 eV. In one more the two cells' lowest sites were unlike structures, 1.1 eV apart."], "meanings": "An adsorption energy is from the clean slab and the free atom, and is negative where the atom binds. A barrier for hopping is the highest saddle on the lowest route that was found from the adatom's lowest site to a copy of it, less that site's energy. A structure counts as rearranged, and not as a site, if an atom of the slab has left its place, or if the adatom lies over 2 Å below where it would touch the slab from above (by covalent radii). In an exchange the adatom takes a surface atom's place, and that atom becomes the adatom. Its barrier also counts from the lowest site.", "energies_eV": {"barrier for hopping, in the easiest direction": {"r²SCAN+rVV10": 0.876, "PBEsol": 0.904, "RPBE": 0.737}, "barrier for exchange with a surface atom": {"r²SCAN+rVV10": 1.411, "PBEsol": 1.575, "RPBE": 1.321}, "adsorption energy": {"r²SCAN+rVV10": -4.769, "PBEsol": -4.726, "RPBE": -3.572}, "energy after an exchange, from the adatom's lowest site": {"r²SCAN+rVV10": 0.984}}, "agreement_between_methods": ["The barrier for hopping spans 0.167 eV among these 3 methods, or 20% of their mean size.", "The adsorption energy spans 1.197 eV among these 3 methods, or 27% of their mean size.", "Of the easiest hop and exchange, the easiest hop is lower in r²SCAN+rVV10, PBEsol and RPBE.", "They agree on the sign of each energy that more than one of them gives."], "rates_per_second": {"about": "At 25, 100, 250 and 400 °C, for crossing one copy of that saddle from the site that its barrier counts from, by transition-state theory with no tunnelling or recrossing. Every method takes r²SCAN+rVV10's prefactors, which treat the adatom alone, on a held slab, as a quantum harmonic oscillator. The prefactors haven't been checked against measurements, and an error of 0.1 eV in a barrier changes a rate 49-fold at 25 °C and 5.6-fold at 400 °C.", "hopping, in the easiest direction": {"prefactor": "2.9e12, 2.9e12, 2.9e12, 2.9e12 (from vibrations of 3.1, 3.1 and 5.1 THz at the site, and 3.2 and 5.3 THz across the saddle)", "r²SCAN+rVV10": "4.5e-3, 4.3e0, 1.0e4, 7.9e5", "PBEsol": "1.5e-3, 1.8e0, 5.6e3, 4.9e5", "RPBE": "1.0e0, 3.2e2, 2.3e5, 8.7e6", "fastest_over_slowest": "6.7e2, 1.8e2, 41, 18"}, "exchange with a surface atom": {"prefactor": "2.9e12, 2.9e12, 2.9e12, 2.9e12 (assumed to be that for hopping in the easiest direction, so these rates may be tenfold off or more)", "r²SCAN+rVV10": "4.1e-12, 2.5e-7, 7.3e-2, 7.8e1", "PBEsol": "6.9e-15, 1.5e-9, 1.9e-3, 4.6e0", "RPBE": "1.4e-10, 4.2e-6, 5.4e-1, 3.7e2", "fastest_over_slowest": "2.0e4, 2.7e3, 2.8e2, 80"}}, "routes_in_r²SCAN+rVV10": {"barrier for hopping, in the easiest direction": "Routes of this height span the whole plane. On the corrected potential one of them has 1 move, of 2.7 Å, and advances by (0.0, 2.7) Å.", "barrier for exchange with a surface atom": "On the corrected potential the Ir atom that is pushed out ends 4.0 Å from where the adatom was."}, "sites_and_saddles_in_r²SCAN+rVV10": {"lowest site": {"place": "a fourfold hollow", "nearest_neighbours_A": "4 Ir at 2.64", "height_over_the_clean_slab's_outermost_atom_A": 1.8, "most_displaced_atom_of_the_slab": "Ir, by 0.03 Å", "adatom's_Bader_charge_e": 0.03, "adatom's_Hirshfeld_moment_muB": 0.0, "change_in_the_work_function_eV": -0.39, "atoms_around_the_adatom_A": "Pd 0.00 0.00 0.00; Ir 1.37 1.37 -1.78; Ir 1.37 -1.38 -1.78; Ir -1.38 1.37 -1.78; Ir -1.38 -1.38 -1.78; Ir 0.00 0.00 -3.60"}, "saddle of the hop": {"energy_over_the_lowest_site_eV": 0.876, "place": "a bridge", "nearest_neighbours_A": "2 Ir at 2.49", "height_over_the_clean_slab's_outermost_atom_A": 2.05, "most_displaced_atom_of_the_slab": "Ir, by 0.08 Å", "adatom's_Bader_charge_e": 0.06, "adatom's_Hirshfeld_moment_muB": 0.0, "change_in_the_work_function_eV": -0.45, "adatom's_rough_share_of_the_motion_along_the_path": 0.98, "atoms_around_the_adatom_A": "Pd 0.00 0.00 0.00; Ir -1.43 0.00 -2.04; Ir 1.43 0.00 -2.04; Ir 1.37 2.71 -2.04; Ir -1.37 2.71 -2.04; Ir -1.37 -2.71 -2.04; Ir 1.37 -2.71 -2.04; Ir 0.00 1.35 -3.84; Ir 0.00 -1.35 -3.84"}, "saddle of the exchange": {"energy_over_the_lowest_site_eV": 1.411, "nearest_neighbours_A": "2 Ir at 2.52, 1 Ir at 2.54", "height_over_the_clean_slab's_outermost_atom_A": 1.07, "most_displaced_atom_of_the_slab": "Ir, by 2.30 Å, with its neighbours 2 Ir at 2.43, 1 Pd at 2.54, 1 Ir at 2.62 Å", "adatom's_Bader_charge_e": 0.06, "adatom's_Hirshfeld_moment_muB": 0.11, "cell's_moment_muB": 1.42, "change_in_the_work_function_eV": -0.25, "adatom's_rough_share_of_the_motion_along_the_path": 0.78, "atoms_around_the_adatom_A": "Pd 0.00 0.00 0.00; Ir -0.57 2.21 -1.07; Ir 2.21 -0.57 -1.07; Ir -1.77 -1.77 0.47; Ir 0.78 0.78 -2.86; Ir 2.15 2.15 -1.07; Ir -0.54 -3.24 -1.03; Ir -3.25 -0.54 -1.03; Ir 0.79 -1.90 -2.85; Ir -1.90 0.79 -2.85; Ir -1.90 -1.90 -2.90; Ir 2.16 -3.27 -1.08; Ir -3.27 2.16 -1.08"}, "end of the exchange": {"energy_over_the_lowest_site_eV": 0.984, "nearest_neighbours_A": "1 Ir at 2.62, 3 Ir at 2.69, 2 Ir at 2.78, 2 Ir at 2.81, 1 Ir at 2.88", "height_over_the_clean_slab's_outermost_atom_A": 0.21, "most_displaced_atom_of_the_slab": "Ir, by 2.64 Å, with its neighbours 1 Ir at 2.46, 2 Ir at 2.50, 1 Pd at 2.62 Å", "place": "in the place of the atom that it pushed out", "adatom's_Bader_charge_e": 0.02, "adatom's_Hirshfeld_moment_muB": 0.06, "cell's_moment_muB": 1.59, "change_in_the_work_function_eV": -0.36, "atoms_around_the_adatom_A": "Pd 0.00 0.00 0.00; Ir -1.54 -1.54 1.46; Ir 1.26 1.26 -2.01; Ir -0.08 2.68 -0.21; Ir 2.68 -0.08 -0.21; Ir -1.45 1.27 -2.00; Ir 1.27 -1.45 -2.00; Ir -2.81 -0.07 -0.13; Ir -0.07 -2.81 -0.12; Ir -1.45 -1.46 -2.02; Ir 2.62 2.62 -0.22; Ir -2.80 2.62 -0.21; Ir 2.62 -2.80 -0.21; Ir -0.09 -0.09 -3.93; Ir -2.86 -2.86 -0.15"}}, "clean_surface": {"work_function_eV": {"r²SCAN+rVV10": 5.73, "PBEsol": 5.68, "RPBE": 5.4}, "top_layer's_d_band_centre_from_the_Fermi_level_eV": {"r²SCAN+rVV10": {"Ir": -2.19}}}, "free_atom": {"moment_muB": {"r²SCAN+rVV10": 0.0, "PBEsol": 0.0, "RPBE": 0.0}}, "run_times": ["r²SCAN+rVV10 relaxation of a bulk metal in the DFT code (1 atoms): 12 s on 8 vCPUs (AMD EPYC).", "r²SCAN+rVV10 relaxation of a clean slab (80 atoms): 676 s on 16 vCPUs (AMD EPYC).", "search for sites and paths on the learned potential PET-MAD-S v1.6.0 (81 atoms): 136 s on 8 vCPUs (AMD EPYC).", "r²SCAN+rVV10 single points that steer the search in the DFT code, 4 runs (81 atoms): 14 to 30 s each on one H100.", "search for sites and paths on the learned potential PET-OMAD-S v1.0.0, corrected to the DFT points so far, 2 runs (81 atoms): 139 to 315 s each on 8 vCPUs (AMD EPYC, Intel Xeon).", "r²SCAN+rVV10 points that settle a minimum, and its search for lower states, in the DFT code, 2 runs (81 atoms): 56 to 63 s each on one H100.", "r²SCAN+rVV10 points that settle a saddle, and its search for lower states, in the DFT code, 3 runs (81 atoms): 64 to 72 s each on one H100.", "r²SCAN+rVV10 single point of a clean slab, with the search for lower states, in the DFT code (80 atoms): 773 s on 16 vCPUs (AMD EPYC).", "r²SCAN+rVV10 states of a free atom in the DFT code (1 atoms): 141 s on 8 vCPUs (AMD EPYC).", "r²SCAN+rVV10 single points for the adatom's vibrations in the DFT code, 2 runs (81 atoms): 33 to 37 s each on one H100.", "PBEsol relaxation of a bulk metal in the DFT code (1 atoms): 8 s on 8 vCPUs (AMD EPYC).", "PBEsol relaxation of a clean slab, 2 runs (80 atoms): 42 to 250 s each on 16 vCPUs (AMD EPYC).", "PBEsol single point of a clean slab, with the search for lower states, in the DFT code (80 atoms): 277 s on 16 vCPUs (AMD EPYC).", "PBEsol states of a free atom in the DFT code (1 atoms): 14 s on 8 vCPUs (AMD EPYC).", "PBEsol points that settle a minimum, and its search for lower states, in the DFT code (81 atoms): 30 s on one H100.", "PBEsol points that settle a saddle, and its search for lower states, in the DFT code, 3 runs (81 atoms): 40 to 46 s each on one H100.", "RPBE relaxation of a bulk metal in the DFT code (1 atoms): 9 s on 8 vCPUs (AMD EPYC).", "RPBE relaxation of a clean slab, 2 runs (80 atoms): 30 to 284 s each on 16 vCPUs (AMD EPYC).", "RPBE single point of a clean slab, with the search for lower states, in the DFT code (80 atoms): 300 s on 16 vCPUs (AMD EPYC).", "RPBE states of a free atom in the DFT code (1 atoms): 18 s on 8 vCPUs (AMD EPYC).", "RPBE points that settle a minimum, and its search for lower states, in the DFT code (81 atoms): 33 s on one H100.", "RPBE points that settle a saddle, and its search for lower states, in the DFT code, 3 runs (81 atoms): 39 to 45 s each on one H100."]}